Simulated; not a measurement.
{"formula": "C8H20N4P2S2", "space_group": "P2_1/c", "property": "spin–orbit splittings at the band edges", "method": {"name": "r²SCAN with spin–orbit coupling", "program": "dft", "known_error": "In our tests on 11 semiconductors with no atom heavier than tellurium, r²SCAN's split-off energies were typically 5% under the measured ones (in Carrier and Wei, arXiv:cond-mat/0403409), while its gaps are usually too narrow, and its spin splittings have had only one test against measurement (Sakano et al., arXiv:1205.3005)."}, "notes": ["The bands, and so the gap, were made self-consistent with spin–orbit coupling, with no atom moved.", "The crystal has an inversion, which with time reversal keeps every level twofold, so no band's spins are split.", "Coordinates of k are in the reciprocal axes of the conventional cell.", "The remaining notes are on the crystal's structure and ground state.", "In a crystal of molecules, the gap in r²SCAN+rVV10 was typically 35 to 45% narrower than by G₀W₀ in our tests."], "values": {"r²SCAN_gap_without_the_coupling_eV": 2.99, "r²SCAN_gap_with_the_coupling_eV": 2.99, "valence_top_at": "Γ", "conduction_bottom_at": "zone-boundary point k = (0.5, 0, 0)", "valence_spin_splitting_meV": 0, "valence_spin_splitting_coefficient_α_eV_Å": 0, "conduction_spin_splitting_meV": 0, "conduction_spin_splitting_coefficient_α_eV_Å": 0}, "structure": {"cell": {"a": 6.33, "b": 11.765, "c": 10.788, "beta": 115.67}, "sites": [["C", "4e", 0.0953, 0.0103, 0.0678], ["C", "4e", 0.0838, 0.6677, 0.1134], ["C", "4e", 0.1252, 0.1787, 0.7662], ["C", "4e", 0.3313, 0.5415, 0.6084], ["H", "4e", 0.0507, 0.6848, 0.818], ["H", "4e", 0.0645, 0.59, 0.0544], ["H", "4e", 0.138, 0.1027, 0.8267], ["H", "4e", 0.1236, 0.7379, 0.0609], ["H", "4e", 0.2258, 0.6582, 0.2167], ["H", "4e", 0.2529, 0.1748, 0.7234], ["H", "4e", 0.336, 0.5944, 0.527], ["H", "4e", 0.3776, 0.0546, 0.3107], ["H", "4e", 0.3818, 0.5937, 0.7009], ["H", "4e", 0.4633, 0.4743, 0.6323], ["P", "4e", 0.1842, 0.1972, 0.3731], ["N", "4e", 0.0466, 0.0746, 0.1496], ["N", "4e", 0.2156, 0.0895, 0.2794], ["S", "4e", 0.4662, 0.204, 0.5473]], "relaxed_in": "r²SCAN+rVV10", "starting_structure": "a measured one from the Crystallography Open Database"}, "ground_state": {"method": "r²SCAN+rVV10", "program": "dft", "energy_above_hull_meV_per_atom": 147, "magnetic_order": "none"}, "notes_on_the_results": {"notes": ["Without the coupling, neither edge is a threefold level that lies clear of the other bands, so no split-off energy is given."]}, "run_times": {"this_property": ["r²SCAN single point, 2 runs (72 atoms): 5 s (12 k-points) and 25 s (60 k-points) on 16 vCPUs.", "r²SCAN single point with band energies, 3 runs (72 atoms, 12 k-points): from 24 s (bands at 21 k-points) to 37 s (bands at 64 k-points) on 16 vCPUs (Intel Xeon), summing to 85 s.", "r²SCAN+SOC single point with band energies (72 atoms, 12 k-points, with a search for the band edges over many further k-points): 18 s on 16 vCPUs (AMD EPYC).", "Together these used 35 vCPU-minutes."]}}